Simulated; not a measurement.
{"subject": "Diffusion of one Fe adatom at a close-packed step of Ta(110)", "series": ["Adatoms at a close-packed step of Ta(110), in which the adatom changes", "Fe adatoms at a close-packed step of metals' bcc (110) faces, in which the substrate's metal changes"], "substrate": "The cell has Ta₈₀ and one adatom, in 11.37 × 12.28 Å at 90°, and is 25.1 Å high. It was cut from the bcc crystal (a = 3.281 Å in PBEsol), with close-packed rows along x, and its lowest 40 atoms are held. The slab is the vicinal (5 4 1) face, whose straight steps have no kinks and lie only four or five rows apart. The clean slab was relaxed in each semilocal method, also from one random shake, which found nothing lower by over 0.02 eV. No other reconstruction was tried, whatever the real face does.", "method": {"PBEsol": "Plane-wave PAW in the DFT code, with a cutoff of 420 eV (the middle of a smooth one), 3 × 3 k-points centred on Γ, Gaussian smearing of 0.15 eV extrapolated to zero, and a dipole correction. Spin is collinear, with a free moment. Each site and saddle is converged to 0.03 eV/Å on DFT's own forces, and each saddle's DFT curvature along its path is negative or nearly zero, unless a doubt says otherwise. Forces had an SCF tolerance of 1e-6 eV an atom, which is looser than the default. Each energy had the default, and the program's search for lower electronic states. In a magnetic slab that search keeps the order of the slab's moments.", "r²SCAN+rVV10": "Converged in the same way at its own lattice constant (+0.4%), with a cutoff of 510 eV. PBEsol's points didn't give its barriers, so it had a search of its own, from those paths.", "RPBE": "Converged in the same way at its own lattice constant (+1.8%), with a cutoff of 420 eV. PBEsol's points didn't give its barriers, so it had a search of its own, from those paths.", "search": "The learned potential PET-OMat-S v1.0.0, corrected to this case's 42 PBEsol points, proposed the structures. From 26 unlike places it found 4 sites and traced 5 paths between sites, and 1 exchange with one surface atom, of which DFT followed the lowest if it came within about 0.6 eV of the hops. Every energy here is DFT's, but which sites a saddle joins, and the stability of each point in other directions, rest on that corrected potential.", "left_out": "The energies have no zero-point or thermal part, and no spin–orbit coupling. The cell is neutral, and the surface has no defects but those named."}, "known_errors": ["Against 5 measured barriers along steps, r²SCAN+rVV10's median error is 35% (0.27 eV), and against 10 measured Ehrlich–Schwoebel barriers it is 0.15 eV (120% of their mean size), with 0.68 eV the worst. PBEsol's are 39% and 136%, and RPBE's 30% and 98%. Always guessing the median measured value would err by 18% and 0.05 eV (44%), so both miss our marks. It was noticed afterwards that one measured descent probably counts from a trap at the step's brink. Counted so, r²SCAN+rVV10's median error falls to 0.10 eV (85%), which still misses. Real steps have kinks, at which descent can be easier. On flat faces, mostly of metals, r²SCAN+rVV10's barriers have a median error of 26% against 87 measurements, which misses our mark of 20%.", "Against 26 measured adsorption energies of metal atoms, nearly all on metals, r²SCAN+rVV10's median error is 26% (0.53 eV; always guessing the measured median gives 15%), and it binds too strongly in 21. That misses our mark of 10%.", "A harder search from other starts, begun on another potential, was made for 7 random cases of this sort (1 slower one had not ended, and may do worse). It changed none of 27 barriers by over 0.03 eV, and 1 more had a value in only one of the searches. Rearranged structures are only met by chance, and it met one over 0.1 eV below the usual search's lowest in none of those cases.", "In 4 random cases at steps, one more layer with a finer k-mesh and more vacuum changed barriers by a mean of 0.02 eV (4% of their mean size) and at most 0.05 eV, and adsorption energies by a mean of 0.01 eV (1% or less of their mean size) and at most 0.01 eV. It changed one case's Ehrlich–Schwoebel barriers by more, from +0.09 to -0.06 eV by a hop, and from -0.07 to -0.16 by exchange. Wider terraces weren't tried. "], "meanings": "An adsorption energy is from the clean slab and the free atom, and is negative where the atom binds. The terrace's hop runs along the step, between the first and second rows behind the edge's own. A barrier for descending counts from the lowest site at the brink, or from the terrace's if the brink has none. An Ehrlich–Schwoebel barrier is the descent's saddle less that of the terrace's hop. In an exchange the adatom takes the place of an atom of the edge, and pushes it out to the step's foot. Exchange on the terrace and along the foot isn't covered, though on some (100) faces it is the terrace's easier move.", "doubts": ["Some of these results are doubtful; see the notes after them."], "energies_eV": {"barrier for hopping on the terrace": {"PBEsol": 0.52, "RPBE": 0.442}, "barrier for hopping along the step's foot": {"PBEsol": 0.496, "RPBE": 0.439}, "barrier for descending by a hop": {"PBEsol": 1.461, "r²SCAN+rVV10": 1.238, "RPBE": 1.184}, "Ehrlich–Schwoebel barrier, by a hop": {"RPBE": 0.743}, "barrier for descending by exchange": {"PBEsol": 0.496, "r²SCAN+rVV10": 0.663, "RPBE": 0.595}, "Ehrlich–Schwoebel barrier, by exchange": {"RPBE": 0.154}, "adsorption energy at the step's foot": {"PBEsol": -5.659, "RPBE": -4.419}}, "not_found": ["r²SCAN+rVV10 has no barrier for hopping on the terrace, as its search found no stable site or no path for that.", "r²SCAN+rVV10 has no barrier for hopping along the step's foot, as its search found no stable site or no path for that."], "agreement_between_methods": ["The barrier for hopping along the step's foot spans 0.057 eV among these 2 methods, or 12% of their mean size.", "They disagree on the sign of the Ehrlich–Schwoebel barrier, by exchange.", "The adsorption energy at the step's foot spans 1.240 eV among these 2 methods, or 25% of their mean size.", "Of descent by a hop and descent by exchange, descent by exchange is lower in PBEsol, r²SCAN+rVV10 and RPBE."], "rates_per_second": {"about": "At 25, 100, 250 and 400 °C, for crossing one copy of that saddle from the site that its barrier counts from, by transition-state theory with no tunnelling or recrossing. Every method takes PBEsol's prefactors, which treat the adatom alone, on a held slab, as a quantum harmonic oscillator. The prefactors haven't been checked against measurements, and an error of 0.1 eV in a barrier changes a rate 49-fold at 25 °C and 5.6-fold at 400 °C.", "hopping on the terrace": {"prefactor": "2.6e12, 2.6e12, 2.6e12, 2.6e12 (from vibrations of 2.2, 5.1 and 6.0 THz at the site, and 4.4 and 5.7 THz across the saddle)", "PBEsol": "4.3e3, 2.5e5, 2.6e7, 3.3e8", "RPBE": "8.9e4, 2.8e6, 1.4e8, 1.3e9", "fastest_over_slowest": "21, 11, 5.6, 3.8"}, "hopping along the step's foot": {"prefactor": "2.4e12, 2.4e12, 2.4e12, 2.4e12 (from vibrations of 2.6, 3.3 and 5.7 THz at the site, and 3.4 and 6.0 THz across the saddle)", "PBEsol": "9.9e3, 4.8e5, 4.0e7, 4.6e8", "RPBE": "9.1e4, 2.8e6, 1.4e8, 1.2e9", "fastest_over_slowest": "9.2, 5.9, 3.5, 2.7"}, "descending by a hop": {"prefactor": "4.3e12, 4.2e12, 4.1e12, 4.1e12 (from vibrations of 2.1, 5.2 and 6.7 THz at the site, and 3.7 and 5.0 THz across the saddle)", "PBEsol": "8.6e-13, 7.8e-8, 3.5e-2, 4.7e1", "r²SCAN+rVV10": "5.0e-9, 8.0e-5, 4.9e0, 2.2e3", "RPBE": "4.1e-8, 4.3e-4, 1.6e1, 5.6e3", "fastest_over_slowest": "4.8e4, 5.5e3, 4.7e2, 1.2e2"}, "descending by exchange": {"prefactor": "2.6e12, 2.6e12, 2.6e12, 2.6e12 (assumed to be that for hopping on the terrace, so these rates may be tenfold off or more)", "PBEsol": "1.1e4, 5.3e5, 4.4e7, 5.1e8", "r²SCAN+rVV10": "1.6e1, 2.9e3, 1.1e6, 2.8e7", "RPBE": "2.3e2, 2.4e4, 4.9e6, 9.2e7", "fastest_over_slowest": "6.7e2, 1.8e2, 41, 18"}}, "sites_and_saddles_in_PBEsol": {"terrace site": {"nearest_neighbours_A": "2 Ta at 2.37, 1 Ta at 2.71, 1 Ta at 2.74", "distance_beyond_the_edge's_row_A": -3.9, "height_over_the_edge's_row_A": 1.69, "most_displaced_atom_of_the_slab": "Ta, by 0.15 Å", "adatom's_Bader_charge_e": -0.55, "adatom's_Hirshfeld_moment_muB": 1.6, "cell's_moment_muB": 1.47, "change_in_the_work_function_eV": -0.14, "atoms_around_the_adatom_A": "Fe 0.00 0.00 0.00; Ta 1.01 1.06 -1.86; Ta -0.98 -1.69 -1.35; Ta -1.82 0.99 -1.74; Ta 1.84 -1.58 -1.28; Ta 0.01 -0.71 -3.80"}, "saddle on the terrace": {"energy_over_the_terrace_site_eV": 0.52, "nearest_neighbours_A": "2 Ta at 2.35", "distance_beyond_the_edge's_row_A": -3.87, "height_over_the_edge's_row_A": 1.86, "most_displaced_atom_of_the_slab": "Ta, by 0.21 Å", "adatom's_Bader_charge_e": -0.39, "adatom's_Hirshfeld_moment_muB": 2.18, "cell's_moment_muB": 1.95, "change_in_the_work_function_eV": -0.17, "adatom's_rough_share_of_the_motion_along_the_path": 0.95, "atoms_around_the_adatom_A": "Fe 0.00 0.00 0.00; Ta -0.48 1.06 -2.04; Ta 0.50 -1.71 -1.54; Ta -2.30 -1.56 -1.43; Ta 2.32 0.96 -1.90; Ta -3.32 1.03 -1.98; Ta 3.33 -1.65 -1.49"}, "site at the brink": {"energy_over_the_terrace_site_eV": -0.048, "nearest_neighbours_A": "1 Ta at 2.28, 1 Ta at 2.35, 1 Ta at 2.65", "distance_beyond_the_edge's_row_A": -1.13, "height_over_the_edge's_row_A": 1.62, "most_displaced_atom_of_the_slab": "Ta, by 0.15 Å", "adatom's_Bader_charge_e": -0.58, "adatom's_Hirshfeld_moment_muB": 1.04, "cell's_moment_muB": 0.86, "change_in_the_work_function_eV": -0.08, "atoms_around_the_adatom_A": "Fe 0.00 0.00 0.00; Ta -0.92 -1.56 -1.39; Ta 0.90 1.16 -1.84; Ta 1.89 -1.36 -1.27; Ta -1.92 1.08 -1.71; Ta -0.03 -0.64 -3.78"}, "saddle of the descent by a hop": {"energy_over_the_terrace_site_eV": 1.413, "nearest_neighbours_A": "1 Ta at 2.38, 1 Ta at 2.39", "distance_beyond_the_edge's_row_A": 0.9, "height_over_the_edge's_row_A": 1.65, "most_displaced_atom_of_the_slab": "Ta, by 0.06 Å", "adatom's_Bader_charge_e": -0.27, "adatom's_Hirshfeld_moment_muB": 2.57, "cell's_moment_muB": 2.28, "change_in_the_work_function_eV": -0.1, "adatom's_rough_share_of_the_motion_along_the_path": 0.94, "atoms_around_the_adatom_A": "Fe 0.00 0.00 0.00; Ta 1.44 0.59 -1.80; Ta -1.48 0.58 -1.78; Ta 0.34 -1.32 -3.51; Ta 0.34 3.13 -2.16; Ta -0.53 1.37 -4.14"}, "saddle of the descent by exchange": {"energy_over_the_terrace_site_eV": 0.448, "nearest_neighbours_A": "1 Ta at 2.19, 1 Ta at 2.36, 1 Ta at 2.57", "distance_beyond_the_edge's_row_A": -0.85, "height_over_the_edge's_row_A": 0.72, "most_displaced_atom_of_the_slab": "Ta, by 1.21 Å, with its neighbours 1 Fe at 2.19, 1 Ta at 2.58, 1 Ta at 2.71, 1 Ta at 2.87 Å", "adatom's_Bader_charge_e": -0.71, "adatom's_Hirshfeld_moment_muB": 1.29, "cell's_moment_muB": 1.27, "change_in_the_work_function_eV": 0.02, "adatom's_rough_share_of_the_motion_along_the_path": 0.78, "atoms_around_the_adatom_A": "Fe 0.00 0.00 0.00; Ta 0.03 -2.15 -0.38; Ta -1.26 1.74 -0.99; Ta 1.71 1.68 -0.92; Ta 0.67 -0.22 -2.70; Ta 2.64 -0.97 -0.52; Ta -2.83 -0.83 -0.58; Ta -2.14 -0.14 -2.95; Ta -1.29 -2.89 -2.47; Ta 1.68 -2.91 -2.38"}, "site at the step's foot": {"nearest_neighbours_A": "1 Ta at 2.32, 1 Ta at 2.55, 1 Ta at 2.63, 1 Ta at 2.66", "distance_beyond_the_edge's_row_A": 2.42, "height_over_the_edge's_row_A": -0.38, "most_displaced_atom_of_the_slab": "Ta, by 0.14 Å", "adatom's_Bader_charge_e": -0.6, "adatom's_Hirshfeld_moment_muB": 1.4, "cell's_moment_muB": 1.02, "change_in_the_work_function_eV": 0.04, "atoms_around_the_adatom_A": "Fe 0.00 0.00 0.00; Ta 1.01 0.61 -1.99; Ta -0.78 2.43 -0.02; Ta -0.84 -2.06 -1.39; Ta -1.87 0.57 -1.80; Ta 1.99 2.32 -0.09; Ta 1.98 -2.02 -1.39; Ta 0.07 3.25 -2.45; Ta 0.06 -1.16 -3.93"}, "saddle along the step's foot": {"energy_over_the_terrace_site_eV": -0.241, "nearest_neighbours_A": "1 Ta at 2.27, 1 Ta at 2.51, 1 Ta at 2.59", "distance_beyond_the_edge's_row_A": 2.47, "height_over_the_edge's_row_A": -0.3, "most_displaced_atom_of_the_slab": "Ta, by 0.20 Å", "adatom's_Bader_charge_e": -0.53, "adatom's_Hirshfeld_moment_muB": 1.68, "cell's_moment_muB": 1.27, "change_in_the_work_function_eV": 0.03, "adatom's_rough_share_of_the_motion_along_the_path": 0.91, "atoms_around_the_adatom_A": "Fe 0.00 0.00 0.00; Ta -0.37 0.68 -2.13; Ta 0.69 2.41 -0.13; Ta 0.68 -2.01 -1.49; Ta 2.46 0.60 -1.87; Ta -2.13 -2.00 -1.46; Ta -2.10 2.49 -0.14; Ta -3.21 0.63 -1.93"}}, "clean_surface": {"work_function_eV": {"PBEsol": 4.48, "r²SCAN+rVV10": 4.53, "RPBE": 4.24}, "largest_Hirshfeld_moment_of_an_atom_muB": {"PBEsol": 0.0, "r²SCAN+rVV10": 0.38, "RPBE": 0.0}}, "free_atom": {"moment_muB": {"PBEsol": 4.0, "r²SCAN+rVV10": 4.0, "RPBE": 4.0}}, "notes_on_the_results": {"doubts": ["The separate search in r²SCAN+rVV10 gave a lower barrier for descending by a hop. Its saddle isn't quite PBEsol's, so the difference may be a missed path's, and not the functional's.", "The clean slab is magnetic in r²SCAN+rVV10 (up to 0.38 μB on an atom), but not in PBEsol and RPBE. That magnetism may be an error of the functional, which its values then carry."]}, "run_times": ["r²SCAN+rVV10 relaxation of a bulk metal in the DFT code (1 atoms): 12 s on 8 vCPUs (AMD EPYC).", "r²SCAN+rVV10 relaxation of a clean slab (80 atoms): 391 s on one H100.", "PBEsol relaxation of a bulk metal in the DFT code (1 atoms): 8 s on 8 vCPUs (AMD EPYC).", "PBEsol relaxation of a clean slab, 2 runs (80 atoms): 20 to 40 s each on one H100.", "search for sites and paths on the learned potential PET-OMat-S v1.0.0 (81 atoms): 116 s on 8 vCPUs (Intel Xeon).", "PBEsol single points that steer the search in the DFT code, 5 runs (81 atoms): 25 to 29 s each on one H100.", "search for sites and paths on the learned potential PET-OMat-S v1.0.0, corrected to the DFT points so far, 13 runs (81 atoms): 120 to 656 s each on 8 vCPUs (AMD EPYC, Intel Xeon).", "PBEsol points that settle a minimum, and its search for lower states, in the DFT code, 3 runs (81 atoms): 47 to 70 s each on one H100.", "PBEsol points that settle a saddle, and its search for lower states, in the DFT code, 4 runs (81 atoms): 65 to 275 s each on one H100.", "PBEsol single point of a clean slab, with the search for lower states, in the DFT code (80 atoms): 34 s on one H100.", "PBEsol states of a free atom in the DFT code (1 atoms): 20 s on 8 vCPUs (AMD EPYC).", "PBEsol single points for the adatom's vibrations in the DFT code, 6 runs (81 atoms): 54 to 78 s each on one H100.", "r²SCAN+rVV10 single point of a clean slab, with the search for lower states, in the DFT code (80 atoms): 223 s on one H100.", "r²SCAN+rVV10 states of a free atom in the DFT code (1 atoms): 74 s on 8 vCPUs (AMD EPYC).", "r²SCAN+rVV10 points that settle a minimum, and its search for lower states, in the DFT code, 5 runs (81 atoms): 178 to 345 s each on one H100.", "r²SCAN+rVV10 points that settle a saddle, and its search for lower states, in the DFT code, 9 runs (81 atoms): 200 to 1,037 s each on one H100.", "r²SCAN+rVV10 single points that steer the search in the DFT code, 4 runs (81 atoms): 63 to 138 s each on one H100.", "RPBE relaxation of a bulk metal in the DFT code (1 atoms): 9 s on 8 vCPUs (AMD EPYC).", "RPBE relaxation of a clean slab, 2 runs (80 atoms): 24 to 44 s each on one H100.", "RPBE single point of a clean slab, with the search for lower states, in the DFT code (80 atoms): 39 s on one H100.", "RPBE states of a free atom in the DFT code (1 atoms): 76 s on 8 vCPUs (AMD EPYC).", "RPBE points that settle a minimum, and its search for lower states, in the DFT code, 4 runs (81 atoms): 57 to 102 s each on one H100.", "RPBE points that settle a saddle, and its search for lower states, in the DFT code, 8 runs (81 atoms): 84 to 318 s each on one H100.", "RPBE single points that steer the search in the DFT code, 3 runs (81 atoms): 18 to 26 s each on one H100."]}